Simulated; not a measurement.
{"formula": "Zn(NH3)2Se4", "space_group": "P2_1", "property": "orbital make-up of the electronic states", "method": {"name": "r²SCAN+rVV10, with Löwdin's projections of the states", "program": "our DFT code", "known_error": "In our tests on 61 crystals, our DFT code and VASP agreed within 0.05 eV on a centre and 1 point on a share nine times in ten, but another choice of orbitals often changes a share by 10 to 60% of itself, and typically moves a centre by 0.1 eV, or by 0.3 for an early metal's d and 0.7 for a metal's p."}, "notes": ["Our DFT code projects the states on free atoms' orbitals, made orthogonal by Löwdin's method, and our own script averages over energy, so counts and shares are approximate.", "A shell's centre is the mean energy of the middle 80% of its filled states, over all its element's atoms, and its marks are the means around their 10% and 90% points. Its count includes its share of the bonds, so a formally empty shell has one too.", "What a shell has below the lowest energy that is counted, as in the 2s bands of N, O and F, is left out, so its count can be short.", "In our tests against measurement (in arXiv:1505.05245 and arXiv:2007.11150), r²SCAN put the d states of Zn and Cd 1.6 to 3.2 eV too high.", "Energies are from the valence-band top, and states are counted down to −12 eV, or −17 for Zn 3d. A shell may have gaps between its marks, so its centre is a mean and needn't be a level. Weight in a distant band can pull a mark far out, and the centre too.", "The shares of the highest filled and the lowest empty state are means over any states that are degenerate with them. Those within 0.3 eV can differ, since a flatter band nearby can outweigh that state.", "The rest of the states lies in shells that aren't named, such as most elements' outer s, or in no orbital, as between the atoms. Most metals' empty p shells aren't projected on, so their neighbours' counts and shares take in part of that weight.", "These states are calculated without spin–orbit coupling, which would split Se 4p.", "The remaining notes are on the crystal's structure and ground state.", "The gap in r²SCAN+rVV10 is typically 20 to 30% too narrow, by our tests."], "structure": {"cell": {"a": 5.75, "b": 11.36, "c": 6.334, "beta": 113.74}, "sites": [["Zn", "2a", 0.1708, 0, 0.1148], ["N", "2a", 0.1521, 0.1176, 0.8659], ["N", "2a", 0.1884, 0.5072, 0.8945], ["H", "2a", 0.0307, 0.6411, 0.2338], ["H", "2a", 0.1887, 0.5135, 0.7339], ["H", "2a", 0.2284, 0.0868, 0.7556], ["H", "2a", 0.3056, 0.4385, 0.9737], ["H", "2a", 0.2748, 0.5818, 0.9806], ["H", "2a", 0.2472, 0.1932, 0.937], ["Se", "2a", 0.0302, 0.8197, 0.6162], ["Se", "2a", 0.2853, 0.8092, 0.0199], ["Se", "2a", 0.3847, 0.2758, 0.4246], ["Se", "2a", 0.4621, 0.0709, 0.4878]], "relaxed_in": "r²SCAN+rVV10", "starting_structure": "a calculated one from the Materials Project"}, "values": {"filled_shells": {"Zn 3d": {"electrons_per_atom": 10.0, "centre_eV": -6.07, "lower_mark_eV": -6.7, "upper_mark_eV": -4.8}, "N 2p": {"electrons_per_atom": 4.4, "centre_eV": -6.69, "lower_mark_eV": -8.1, "upper_mark_eV": -2.8}, "H 1s": {"electrons_per_atom": 0.5, "centre_eV": -7.83, "lower_mark_eV": -8.2, "upper_mark_eV": -6.1}, "Se 4p": {"electrons_per_atom": 4.2, "centre_eV": -2.36, "lower_mark_eV": -5.0, "upper_mark_eV": -0.4}}, "shares_within_0.3_eV_of_the_valence_band_top_percent": {"Se 4p": 94, "N 2p": 1, "Zn 3d": 1, "H 1s": 1, "the rest": 3}, "shares_within_0.3_eV_of_the_conduction_band_bottom_percent": {"Se 4p": 85, "H 1s": 1, "the rest": 14}, "shares_of_the_highest_filled_state_percent": {"Se 4p": 94, "N 2p": 1, "H 1s": 1, "Zn 3d": 1, "the rest": 3}, "shares_of_the_lowest_empty_state_percent": {"Se 4p": 85, "the rest": 14}}, "ground_state": {"method": "r²SCAN+rVV10", "program": "our DFT code", "energy_above_hull_meV_per_atom": 0, "magnetic_order": "none"}, "run_times": {"this_property": ["Our DFT code, r²SCAN+rVV10 single point with density of states (26 atoms, 75 k-points, 550-point k-mesh for the density of states): 1.8 min on 16 vCPUs (AMD EPYC)."]}}